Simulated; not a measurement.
{"formula": "Ba4AlNbO8", "space_group": "Cmmm", "property": "effective masses", "method": {"name": "r²SCAN without spin–orbit coupling or phonons, as the bare bands' conductivity masses, averaged over each edge's carriers at 300 K", "program": "The DFT code and BoltzTraP2 26.3.1", "known_error": "In our tests against HSE06 with spin–orbit coupling, r²SCAN's mean masses were 8% off for the electrons of 12 semiconductors and 13% off for the holes of nine, which were mostly too light."}, "notes": ["A carrier's mass is the harmonic mean over directions.", "The distance to the next band is the least at one k-point, among the states within 0.1 eV of the edge.", "Coordinates of k are in the reciprocal axes of the conventional cell.", "The remaining notes are on the crystal's structure and ground state.", "In a wide-gap oxide of Ti, V, Nb, Ta, Mo or W, the gap in r²SCAN is typically 0 to 15% below the measured edge of absorption, by our tests."], "structure": {"cell": {"a": 5.666, "b": 13.356, "c": 5.657}, "sites": [["Ba", "4i", 0, 0.3518, 0], ["Ba", "4j", 0, 0.1442, 0.5], ["Al", "2a", 0, 0, 0], ["Nb", "2c", 0.5, 0, 0.5], ["O", "4i", 0, 0.1443, 0], ["O", "4j", 0, 0.349, 0.5], ["O", "8o", 0.2504, 0, 0.2502]], "relaxed_in": "r²SCAN", "starting_structure": "a calculated one, made by putting other elements into a structure from the Materials Project or the Crystallography Open Database and relaxing it with the learned potential PET-OMat"}, "values": {"electron_mass_mₑ": 1.3, "electron_masses_by_direction_mₑ": {"along a": 0.97, "along c": 1.2, "along b": 2.1}, "electron_density_of_states_mass_mₑ": 3.3, "effective_density_of_conduction_states_at_300_K_per_cm3": 1.5e+20, "conduction_bottom_at": "zone-boundary point k = (0, 0, 0.5)", "distance_to_the_next_conduction_band_eV": 0.13, "hole_mass_mₑ": 1.6, "hole_masses_by_direction_mₑ": {"along a": 0.98, "along c": 1.4, "along b": 9.6}, "hole_density_of_states_mass_mₑ": 3.2, "effective_density_of_valence_states_at_300_K_per_cm3": 1.5e+20, "valence_top_at": "zone-boundary point k = (0, 1, 0)", "distance_to_the_next_valence_band_eV": 0.0}, "ground_state": {"method": "r²SCAN", "program": "dft", "energy_above_hull_meV_per_atom": 20, "magnetic_order": "none"}, "notes_on_the_results": {"notes": ["The remaining notes are on the crystal's structure and ground state.", "The crystal lies 20 meV per atom above another structure of this formula, one built by analogy with a form of Sr₄AlNbO₈, in space group P2_1/c."]}, "run_times": {"this_property": ["r²SCAN single point with band energies, 2 runs (14 atoms, 48 k-points): 8 s (bands at 1 k-point) and 19 s (bands at 58 k-points) on 4 vCPUs (AMD EPYC).", "r²SCAN single point with band energies, 5 runs (14 atoms, 48 k-points): from 8 s (bands at 166 k-points) to 19 s (bands at 320 k-points) on 16 vCPUs (AMD EPYC), summing to 66 s.", "BoltzTraP2, band interpolation and Boltzmann transport (14 atoms, 7 bands, 704 irreducible k-points): 24 s on 4 vCPUs (AMD EPYC).", "Together these used 21 vCPU-minutes."]}}